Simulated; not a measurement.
{"formula": "La3RhGe", "space_group": "Pnma", "property": "electric field gradients and quadrupole couplings", "method": {"name": "r²SCAN", "program": "dft", "known_error": "These runs use the DFT code's usual PAW data, as the ground state did."}, "notes": ["The gradients are for atoms at rest. Vzz is the tensor's principal value of largest size. A coupling is the size of eQVzz/h, for the isotope's tabulated quadrupole moment Q (Stone, IAEA, INDC(NDS)-0833, 2021). A site's number counts its element's sites in the structure's order.", "The gradients are those of the magnetic state, whose order, uneven filling of the orbitals or slight distortion can give a site a gradient or an asymmetry that the structure's symmetry forbids. Where it makes a site's atoms differ, the largest is given. An NQR line leaves out the hyperfine field of that order, which would split it."], "caution": "Some of these results are doubtful; see the notes after them.", "values": {"sites": {"La1": {"Vzz_1e21_V_per_m2": 7.13, "asymmetry": 0.26, "Vzz_axis": "at 74° to its shortest bond (to Rh)", "isotope": "139La", "quadrupole_coupling_size_MHz": 35.5, "highest_NQR_line_MHz": 7.56}, "La2": {"Vzz_1e21_V_per_m2": 13.8, "asymmetry": 0.51, "Vzz_axis": "towards a neighbouring Rh", "isotope": "139La", "quadrupole_coupling_size_MHz": 68.8, "highest_NQR_line_MHz": 14.3}, "La3": {"Vzz_1e21_V_per_m2": 11.1, "asymmetry": 0.4, "Vzz_axis": "at 24° to its shortest bond (to Rh)", "isotope": "139La", "quadrupole_coupling_size_MHz": 55.3, "highest_NQR_line_MHz": 11.7}, "Rh": {"Vzz_1e21_V_per_m2": -6.54, "asymmetry": 0.82}, "Ge": {"Vzz_1e21_V_per_m2": -3.1, "asymmetry": 0.81, "isotope": "73Ge", "quadrupole_coupling_size_MHz": 14.7, "highest_NQR_line_MHz": 2.32}}}, "structure": {"cell": {"a": 12.15, "b": 4.315, "c": 11.083}, "sites": [["La", "4c", 0.0494, 0.25, 0.1487], ["La", "4c", 0.2156, 0.25, 0.7933], ["La", "4c", 0.3818, 0.25, 0.0394], ["Rh", "4c", 0.0035, 0.25, 0.6801], ["Ge", "4c", 0.3179, 0.25, 0.5004]], "relaxed_in": "r²SCAN", "starting_structure": "a calculated one from the Alexandria database"}, "ground_state": {"method": "r²SCAN", "program": "dft", "energy_above_hull_meV_per_atom": 77, "magnetic_order": "ferromagnetic", "kind_of_order_is_decided_in_this_method": false}, "notes_on_the_results": {"notes": ["At Rh and Ge, a coarser mesh of k-points may change the gradient by up to a quarter, or by 0.04 × 10²¹ V/m² where it is small.", "Where the asymmetry is near 1, Vzz's sign and axis say little.", "The remaining notes are on the crystal's structure and ground state.", "The magnetic order is undecided, since a rougher run with opposed spins, which are slight within the atomic spheres, ended near or below parallel spins and wasn't followed up. DFT often gives a metal weak moments that the real one lacks, so this one's may not be real."]}, "run_times": {"this_property": ["r²SCAN single point with electric field gradients (20 atoms, 360 k-points, spin-polarised): 7.5 min on 16 vCPUs (Intel Xeon).", "r²SCAN single point with electric field gradients on a coarser k-mesh as a check (20 atoms, 162 k-points, spin-polarised): 5.0 min on 16 vCPUs (Intel Xeon).", "Together these used 3.3 vCPU-hours."]}}